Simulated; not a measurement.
{"material": "amorphous SiO₂/largely crystalline HfO₂ with an oxide layer of 75% Gd and 25% B", "family": "dipole layers between amorphous silica and largely crystalline hafnia", "design": {"dopant": "B", "codopant": "Gd", "share": 75}, "added_cations_1e14_per_cm2": {"B": 1.81, "Gd": 5.44}, "method": "Learned potentials made this structure. NEP89 quenched the two films, and PET-MAD relaxed them, and then, with every mass set to 25 u, melted the middle of the stack at 5000 K, held it at 3200 K for 4.5 ps, cooled it to 1400 K in 9 ps and then to 100 K, and relaxed it. r²SCAN in VASP at 420 eV (PAW, Γ point, dipole correction) then relaxed it for up to 12 steps, towards 0.12 eV/Å. Atoms tagged 0 stayed where the potentials put them, and those tagged 2 moved as one body. A threshold shift is the vacuum step of a blank, which is the same stack with a layer of HfO₂, less this stack's. The learned potential is poor for open 4f shells, so it melted Y in place of Gd, and only the DFT relaxation tells the two apart. There Gd is trivalent, with its 4f electrons held in the core, so their levels are left out of the gap. Our DFT code has no PAW file of Eu, Gd or Yb with 4f in the core, so VASP calculated these cells. The undoped ones are our DFT code's.", "check_against_measurements": "This method missed its check: for six elements, differences between mean shifts were 0.32 V off, where 0.25 was allowed and predicting no change gives 0.44. That supports a large change's direction, and not its size. The other quantities are unchecked. No measured shift was compared for B. Measured with Gd alone, in other stacks: about −0.35 V from a cap of unknown dose, though +0.11 V without the gate's silicon overlayer (Caraveo-Frescas et al., Applied Physics Letters, 2012).", "limits": "There is no silicon channel, gate metal or fixed charge, and the layer was put at the interface by hand. The potentials have no explicit long-range electrostatics. PET-MAD's energies favour large dipoles more than r²SCAN's do, so it probably exaggerates differences between layers. The slab's free faces can set its gap. The melt's height is fixed by an assumed volume for each oxide, which the added thickness mostly repeats.", "note": "This is one small glass. Its step scatters from glass to glass by 0.6 to 1.2 V, depending on the layer, so only the mean of many is a prediction. A state's shares are of its weight inside VASP's PAW spheres, and another division would give other shares.", "zero_of_the_shifts": "The blank only adds HfO₂ to HfO₂, which should shift nothing, yet its vacuum step lies 0.26 ± 0.05 V from that of the stack with no layer, for an unknown cause. So the zero of these shifts is unsure by about that much, and those from the blank were mostly more negative than the measured ones.", "threshold_shift_of_all_cells_V": {"mean": -0.361, "standard_error": 0.087, "cells": 128, "mean_from_the_stack_with_no_layer": -0.096}, "r2SCAN": {"vacuum_step_hafnia_less_silica_eV": -1.672, "slab_gap_eV": 4.045, "highest_filled_state_shares": {"O": 0.84, "Si": 0.0, "Hf": 0.03, "Gd": 0.13, "B": 0.0}, "lowest_empty_state_shares": {"O": 0.2, "Si": 0.0, "Hf": 0.4, "Gd": 0.39, "B": 0.01}, "threshold_shift_V": 0.101, "largest_force_left_eV_per_angstrom": 0.547, "dopants": {"B": {"effective_coordination_number": 2.48, "oxygen_bond_angstrom": 1.324, "share_of_its_oxygens_on_Si": 0.0, "share_of_its_oxygens_on_Hf": 0.4}, "Gd": {"effective_coordination_number": 5.43, "oxygen_bond_angstrom": 2.284, "share_of_its_oxygens_on_Si": 0.42, "share_of_its_oxygens_on_Hf": 0.42}}, "Si_O_Si_bridges": 42, "oxygens_on_one_Si": 12, "O_O_bonds": 0}, "structure_from_the_learned_potentials": {"cell_angstrom": [10.5, 10.5, 29.0], "elements": "O Si Si O O Si Si O O Si O O O O O O Si Si O O O O O Si O O O O O Si O O Si Si Si O O O O O Si O Si O O Si O Si O O O O O O Si Si Si O Si O Si O O O O O Si Si Si O O O O O O O Hf O O Hf Hf O Hf O Hf O O Hf O O O Hf O O Hf O Hf O O Hf O O O O Hf O O O Hf Hf O O O Hf O Hf O Hf O O O Hf O Hf O Hf O O O Hf O O Hf O O Hf O Hf O O O Hf O O O Gd O Gd Gd O O O O B O O O B O Gd O Gd Gd O", "tags": "01110110100100100000110011110000010110001101001101000110001101001101100012212112121121211212222111121122221221122221211121122112121112212211212211111111111111111111", "positions_angstrom": [[3.617, 1.126, 7.367], [10.407, 2.897, 11.022], [7.464, 0.335, 11.776], [7.783, 0.612, 10.194], [2.63, 7.328, 5.54], [6.183, 8.112, 12.647], [2.58, 1.554, 11.342], [6.095, 4.151, 5.778], [3.431, 6.313, 15.67], [1.507, 3.139, 6.163], [9.418, 0.23, 5.994], [1.81, 8.388, 9.867], [2.141, 4.634, 5.924], [0.182, 6.115, 5.986], [5.958, 2.867, 10.179], [10.441, 2.784, 5.831], [6.279, 2.517, 5.968], [1.749, 6.162, 6.316], [7.219, 9.412, 6.846], [8.988, 1.961, 7.917], [2.268, 0.005, 11.719], [9.355, 3.198, 12.236], [2.459, 2.173, 5.266], [8.832, 9.543, 6.947], [6.593, 1.666, 12.38], [4.095, 8.957, 10.657], [7.442, 7.327, 13.198], [2.147, 7.996, 12.393], [9.32, 8.074, 6.551], [2.61, 7.685, 8.636], [4.846, 8.746, 6.307], [6.202, 2.205, 7.567], [6.778, 5.261, 6.768], [10.288, 0.891, 16.667], [9.443, 6.507, 6.922], [10.159, 1.512, 10.173], [3.977, 2.122, 11.989], [1.699, 2.822, 7.758], [9.465, 6.393, 8.554], [7.808, 2.2, 5.516], [1.286, 6.559, 12.529], [5.657, 7.133, 11.33], [3.26, 8.761, 6.084], [10.399, 4.132, 9.956], [5.09, 1.649, 5.251], [9.194, 1.832, 6.292], [2.828, 1.523, 9.764], [2.547, 8.991, 11.189], [9.324, 9.931, 8.446], [8.408, 5.702, 10.71], [3.969, 6.852, 8.95], [2.619, 8.9, 7.562], [6.53, 4.688, 8.268], [10.176, 10.034, 15.874], [5.483, 2.693, 11.72], [3.077, 2.262, 8.394], [6.088, 8.315, 7.213], [6.265, 6.781, 6.723], [9.844, 5.694, 10.042], [1.373, 2.56, 11.724], [3.602, 1.123, 5.736], [5.625, 4.102, 12.487], [8.343, 5.433, 6.423], [1.749, 6.509, 7.924], [8.68, 0.348, 12.81], [2.598, 9.152, 15.909], [5.746, 3.326, 8.645], [9.054, 0.883, 9.177], [4.979, 7.764, 9.972], [5.972, 8.356, 8.846], [3.092, 10.142, 5.234], [4.138, 3.494, 8.494], [4.063, 2.599, 19.96], [0.212, 7.874, 21.743], [0.26, 9.625, 23.698], [9.268, 2.551, 19.817], [1.626, 9.623, 22.223], [8.306, 4.432, 14.513], [6.623, 7.908, 18.104], [6.875, 2.616, 22.241], [0.004, 7.815, 19.582], [5.464, 0.871, 21.753], [7.713, 2.625, 18.426], [6.568, 4.356, 18.19], [9.467, 4.367, 23.333], [1.347, 8.095, 18.114], [8.319, 9.621, 23.763], [10.455, 4.341, 19.594], [1.166, 4.006, 17.959], [7.986, 4.366, 21.955], [4.073, 6.178, 19.616], [6.875, 6.117, 22.241], [3.062, 9.621, 23.757], [8.321, 6.12, 23.763], [1.626, 2.622, 22.22], [6.613, 9.575, 20.12], [5.208, 7.826, 19.599], [5.058, 8.255, 13.85], [0.449, 6.348, 11.107], [6.878, 9.618, 22.237], [1.412, 9.812, 19.989], [4.07, 9.574, 19.785], [5.505, 2.616, 23.714], [5.46, 4.366, 21.755], [1.625, 6.123, 22.223], [2.741, 7.873, 21.939], [9.302, 6.075, 19.746], [7.99, 7.868, 21.95], [9.465, 7.869, 23.333], [5.128, 4.426, 19.614], [9.327, 9.67, 19.889], [5.461, 7.862, 21.754], [8.32, 2.616, 23.766], [9.467, 0.87, 23.332], [5.506, 6.115, 23.714], [2.685, 9.607, 18.233], [0.21, 4.372, 21.742], [5.155, 0.847, 19.657], [9.089, 0.866, 17.856], [0.309, 6.819, 13.803], [0.262, 2.622, 23.699], [2.656, 2.614, 18.479], [6.611, 0.794, 18.226], [4.208, 4.37, 23.335], [5.505, 9.619, 23.704], [4.184, 8.051, 15.656], [1.276, 6.057, 19.967], [2.744, 0.871, 21.937], [9.052, 4.24, 17.993], [4.208, 7.869, 23.335], [0.71, 6.197, 16.553], [4.601, 2.982, 15.278], [10.46, 0.861, 19.689], [2.74, 4.375, 21.939], [0.261, 6.12, 23.7], [7.844, 9.562, 18.524], [0.214, 0.876, 21.741], [4.21, 0.869, 23.334], [1.08, 0.956, 17.775], [1.346, 2.538, 20.074], [7.992, 0.869, 21.946], [7.844, 6.15, 18.328], [3.063, 2.622, 23.75], [3.063, 6.124, 23.754], [6.51, 9.548, 11.956], [10.058, 4.583, 16.064], [9.092, 7.943, 18.064], [7.57, 5.33, 12.507], [4.136, 4.875, 14.044], [10.079, 2.219, 15.747], [2.398, 5.431, 12.903], [8.1, 5.944, 16.276], [3.789, 4.165, 18.014], [5.778, 2.726, 15.641], [6.972, 2.398, 15.95], [6.59, 6.152, 20.06], [6.151, 5.439, 14.897], [7.427, 5.296, 15.261], [3.708, 0.917, 18.047], [2.486, 6.009, 17.882], [4.085, 8.121, 17.741], [0.597, 8.074, 15.548], [8.592, 2.118, 13.947], [6.583, 2.595, 20.085]]}, "structure_after_r2SCAN": {"cell_angstrom": [10.5, 10.5, 29.0], "elements": "O Si Si O O Si Si O O Si O O O O O O Si Si O O O O O Si O O O O O Si O O Si Si Si O O O O O Si O Si O O Si O Si O O O O O O Si Si Si O Si O Si O O O O O Si Si Si O O O O O O O Hf O O Hf Hf O Hf O Hf O O Hf O O O Hf O O Hf O Hf O O Hf O O O O Hf O O O Hf Hf O O O Hf O Hf O Hf O O O Hf O Hf O Hf O O O Hf O O Hf O O Hf O Hf O O O Hf O O O Gd O Gd Gd O O O O B O O O B O Gd O Gd Gd O", "tags": "01110110100100100000110011110000010110001101001101000110001101001101100012212112121121211212222111121122221221122221211121122112121112212211212211111111111111111111", "positions_angstrom": [[3.617, 1.126, 7.367], [10.532, 2.855, 10.93], [7.488, 0.336, 11.625], [7.782, 0.733, 10.087], [2.63, 7.328, 5.54], [6.332, 8.147, 12.468], [2.603, 1.44, 11.316], [6.095, 4.151, 5.778], [3.148, 6.56, 15.182], [1.507, 3.139, 6.163], [9.418, 0.23, 5.994], [1.804, 8.327, 9.89], [2.141, 4.634, 5.924], [0.182, 6.115, 5.986], [5.949, 2.843, 10.164], [10.441, 2.784, 5.831], [6.279, 2.517, 5.968], [1.749, 6.162, 6.316], [7.219, 9.412, 6.846], [8.988, 1.961, 7.917], [2.24, -0.085, 11.734], [9.475, 3.207, 12.108], [2.459, 2.173, 5.266], [8.832, 9.543, 6.947], [6.605, 1.62, 12.312], [4.055, 8.787, 10.8], [7.624, 7.36, 12.935], [1.902, 7.935, 12.452], [9.32, 8.074, 6.551], [2.61, 7.685, 8.636], [4.846, 8.746, 6.307], [6.202, 2.205, 7.567], [6.778, 5.261, 6.768], [10.415, 0.969, 16.166], [9.443, 6.507, 6.922], [10.254, 1.457, 10.116], [4.009, 1.933, 11.973], [1.699, 2.822, 7.758], [9.465, 6.393, 8.554], [7.808, 2.2, 5.516], [1.187, 6.388, 12.382], [5.759, 7.057, 11.235], [3.26, 8.761, 6.084], [10.634, 4.078, 9.85], [5.09, 1.649, 5.251], [9.194, 1.832, 6.292], [2.85, 1.459, 9.74], [2.48, 8.889, 11.252], [9.324, 9.931, 8.446], [8.375, 5.228, 10.411], [3.969, 6.852, 8.95], [2.619, 8.9, 7.562], [6.53, 4.688, 8.268], [10.402, 10.126, 15.338], [5.451, 2.606, 11.679], [3.077, 2.262, 8.394], [6.088, 8.315, 7.213], [6.265, 6.781, 6.723], [9.848, 5.535, 9.92], [1.448, 2.492, 11.698], [3.602, 1.123, 5.736], [5.488, 4.038, 12.407], [8.343, 5.433, 6.423], [1.749, 6.509, 7.924], [8.713, 0.296, 12.633], [2.892, 9.349, 15.538], [5.746, 3.326, 8.645], [9.097, 0.892, 9.143], [4.98, 7.731, 9.954], [5.972, 8.356, 8.846], [3.092, 10.142, 5.234], [4.138, 3.494, 8.494], [4.118, 2.725, 19.425], [0.242, 7.98, 21.175], [0.291, 9.731, 23.13], [9.34, 2.647, 19.224], [1.656, 9.729, 21.655], [7.968, 4.491, 14.171], [6.596, 8.049, 17.521], [6.905, 2.722, 21.674], [0.019, 7.914, 19.012], [5.494, 0.977, 21.185], [7.784, 2.746, 17.872], [6.615, 4.453, 17.647], [9.497, 4.473, 22.766], [1.332, 8.368, 17.535], [8.349, 9.727, 23.196], [10.485, 4.434, 19.002], [1.244, 4.094, 17.434], [8.017, 4.472, 21.387], [4.144, 6.231, 19.208], [6.905, 6.223, 21.673], [3.092, 9.727, 23.19], [8.351, 6.227, 23.195], [1.656, 2.728, 21.653], [6.67, 9.651, 19.587], [5.256, 7.912, 19.087], [5.225, 8.374, 13.631], [0.27, 6.333, 11.031], [6.908, 9.724, 21.669], [1.484, 9.941, 19.481], [4.162, 9.692, 19.251], [5.535, 2.723, 23.146], [5.49, 4.472, 21.187], [1.655, 6.229, 21.655], [2.771, 7.98, 21.371], [9.361, 6.164, 19.213], [8.02, 7.974, 21.382], [9.495, 7.975, 22.765], [5.189, 4.513, 19.072], [9.387, 9.774, 19.347], [5.491, 7.968, 21.187], [8.35, 2.722, 23.199], [9.497, 0.976, 22.764], [5.536, 6.221, 23.146], [2.767, 9.738, 17.745], [0.24, 4.478, 21.174], [5.212, 0.966, 19.117], [9.17, 0.905, 17.305], [0.255, 6.369, 13.717], [0.292, 2.728, 23.131], [2.72, 2.729, 17.956], [6.678, 0.886, 17.729], [4.238, 4.476, 22.768], [5.535, 9.725, 23.136], [4.336, 8.068, 15.354], [1.313, 6.2, 19.444], [2.774, 0.977, 21.369], [9.079, 4.369, 17.439], [4.239, 7.976, 22.768], [0.502, 6.393, 16.431], [4.607, 2.845, 15.008], [10.527, 0.948, 19.15], [2.77, 4.481, 21.372], [0.291, 6.227, 23.132], [7.88, 9.668, 18.009], [0.245, 0.982, 21.174], [4.24, 0.975, 22.766], [1.179, 1.056, 17.283], [1.402, 2.643, 19.533], [8.022, 0.975, 21.379], [7.902, 6.261, 17.812], [3.093, 2.728, 23.182], [3.093, 6.23, 23.187], [6.565, 9.526, 11.656], [10.082, 4.847, 15.389], [9.061, 8.04, 17.595], [7.357, 5.354, 12.149], [4.004, 4.802, 13.908], [10.185, 2.352, 15.338], [2.403, 5.347, 12.542], [8.05, 6.141, 15.784], [3.853, 4.29, 17.465], [5.788, 2.639, 15.373], [7.014, 2.41, 15.647], [6.655, 6.272, 19.504], [5.914, 5.716, 14.694], [7.238, 5.467, 14.909], [3.788, 1.04, 17.547], [2.51, 6.145, 17.504], [4.02, 8.057, 17.387], [0.874, 8.137, 15.136], [8.599, 2.126, 13.732], [6.637, 2.71, 19.529]]}, "run_times": ["melt and quench of 2 cells with the learned potential PET-MAD, 64 runs (164 atoms): 2,567 to 9,556 s each on 4 vCPUs (AMD EPYC, Intel Xeon).", "r²SCAN relaxation in VASP, 128 runs (164 atoms): 756 to 5,720 s each on 16 vCPUs (AMD EPYC, Intel Xeon).", "HSE06 single point in VASP, 4 runs (164 atoms): 1,456 to 2,248 s each on 16 vCPUs (AMD EPYC, Intel Xeon)."]}